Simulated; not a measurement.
{"formula": "AcAgMgTe3", "space_group": "P2_1/m", "property": "orbital make-up of the electronic states", "method": {"name": "r²SCAN+rVV10, with Löwdin's projections of the states", "program": "our DFT code", "known_error": "In our tests on 61 crystals, our DFT code and VASP agreed within 0.05 eV on a centre and 1 point on a share nine times in ten, but another choice of orbitals often changes a share by 10 to 60% of itself, and typically moves a centre by 0.1 eV, or by 0.3 for an early metal's d and 0.7 for a metal's p."}, "notes": ["Our DFT code projects the states on free atoms' orbitals, made orthogonal by Löwdin's method, and our own script averages over energy, so counts and shares are approximate.", "A shell's centre is the mean energy of the middle 80% of its filled states, over all its element's atoms, and its marks are the means around their 10% and 90% points. Its count includes its share of the bonds, so a formally empty shell has one too.", "Energies are from the valence-band top, and states are counted down to −12 eV, or −17 for Ac 6d, Te 5s and Te 5p. A shell may have gaps between its marks, so its centre is a mean and needn't be a level. Weight in a distant band can pull a mark far out, and the centre too.", "The shares of the highest filled and the lowest empty state are means over any states that are degenerate with them. Those within 0.3 eV can differ, since a flatter band nearby can outweigh that state.", "The rest of the states lies in shells that aren't named, such as most elements' outer s, or in no orbital, as between the atoms. Most metals' empty p shells aren't projected on, so their neighbours' counts and shares take in part of that weight.", "The d shell of Ac is wide enough to take in part of the neighbours' states, so its weight in the filled states can be too high.", "The f shell of Ac is empty in the free atom, so its count is mixed in from other states, and its weight in the filled states depends much on the projection.", "These states are calculated without spin–orbit coupling, which would split Te 5p.", "The remaining notes are on the crystal's structure and ground state.", "r²SCAN+rVV10 puts Cu's and Ag's filled d levels too high, so such a compound's gap is typically 0.6 to 1.1 eV too narrow, and can close.", "With spin–orbit coupling a gap in r²SCAN+rVV10 is usually too narrow, so it needn't be nearer the real one than the gap without."], "values": {"filled_shells": {"Ag 4d": {"electrons_per_atom": 9.9, "centre_eV": -4.38, "lower_mark_eV": -5.1, "upper_mark_eV": -2.7}, "Ac 6d": {"electrons_per_atom": 2.0, "centre_eV": null, "lower_mark_eV": null, "upper_mark_eV": -1.0}, "Ac 5f": {"electrons_per_atom": 0.5, "centre_eV": -3.05, "lower_mark_eV": -10.6, "upper_mark_eV": -0.7}, "Te 5s": {"electrons_per_atom": 1.8, "centre_eV": -10.69, "lower_mark_eV": -11.2, "upper_mark_eV": -8.7}, "Te 5p": {"electrons_per_atom": 4.8, "centre_eV": -2.19, "lower_mark_eV": -4.3, "upper_mark_eV": -0.7}}, "shares_within_0.3_eV_of_the_valence_band_top_percent": {"Te 5p": 80, "Ag 4d": 8, "Ac 6d": 6, "Ac 5f": 3, "Te 5s": 1, "the rest": 3}, "shares_within_0.3_eV_of_the_conduction_band_bottom_percent": {"Ac 6d": 56, "Te 5p": 15, "Te 5s": 2, "Ac 5f": 1, "Ag 4d": 1, "the rest": 25}, "shares_of_the_highest_filled_state_percent": {"Te 5p": 80, "Ag 4d": 10, "Ac 6d": 5, "Ac 5f": 2, "the rest": 2}, "shares_of_the_lowest_empty_state_percent": {"Ac 6d": 60, "Te 5p": 12, "Te 5s": 2, "Ag 4d": 1, "the rest": 26}}, "structure": {"cell": {"a": 8.618, "b": 4.428, "c": 9.733, "beta": 103.75}, "sites": [["Ag", "2e", 0.0783, 0.25, 0.0775], ["Mg", "2e", 0.6651, 0.25, 0.6538], ["Ac", "2e", 0.1947, 0.25, 0.7486], ["Te", "2e", 0.1007, 0.25, 0.3714], ["Te", "2e", 0.5659, 0.25, 0.3493], ["Te", "2e", 0.7313, 0.25, 0.9738]], "relaxed_in": "r²SCAN+rVV10", "starting_structure": "a calculated one from the Alexandria database"}, "ground_state": {"method": "r²SCAN+rVV10", "program": "our DFT code", "energy_above_hull_meV_per_atom": 35, "magnetic_order": "none"}, "notes_on_the_results": {"notes": ["Part of Ac 6d lies far down, among the s bands, which pull its lower mark down to −10.7 eV, and can pull its centre too, which comes out at −3.35 eV, so neither is given as a value."]}, "run_times": {"this_property": ["Our DFT code, r²SCAN+rVV10 single point with density of states (12 atoms, 54 k-points, 546-point k-mesh for the density of states): 80 s on 16 vCPUs (Intel Xeon)."]}}